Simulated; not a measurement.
{"what": "The least recoil energy that knocks Zr off a surface, as in sputtering and in the ion step of plasma atomic layer etching", "surface": "bare monoclinic ZrO₂(-111)", "kick": "It's given to the Zr atom, 25° from the outward normal, towards one azimuth that was drawn at random from those with no atom straight ahead.", "series": "Other records change the material, its ending, the modifier, its coverage, the kicked atoms or the angle.", "method": "Born–Oppenheimer molecular dynamics in plane-wave PAW DFT, with r²SCAN in VASP, a cutoff of 400 eV and no dipole correction. It has Γ alone, Gaussian smearing of 0.08 eV, whose free energy it follows, and the PAW files O and Zr_sv.", "search": "The kicked atoms are given one common velocity, and the rest start still, at 0 K. Velocity Verlet moves them on VASP's forces, with no thermostat and a time step that keeps each move under about 0.1 Å. As bonds stretch, the electrons are solved again from spin-polarised starts, and a lower state is taken. A trial near the threshold then goes back to about where that state became the lower. The energy that it still gains is added to the outward motion of the kicked atoms and their ligands. A trial ends once the leading atom has turned back, or has come clear, with whatever it carries, by 2.5 Å more than the covalent radii's sum and at least 4 Å, or by 0.8 Å less once it's over the whole slab and pulled by under 0.2 eV/Å. One that does neither in 1.6 ps or 700 steps, or that nears the slab's next image, counts as not leaving. One that is clear counts as leaving if it has energy to spare. That is its kinetic energy along the normal, less the binding that remains and the numerical drift of the total energy, of which a hot molecule, or one with atoms that weren't kicked, is charged only its rise's share. The binding comes from the slab and the fragment calculated apart, each neutral and as it stands. Kicks are tried until one that takes it off and one that doesn't lie within 6%. That assumes that a stronger kick never does less, which can fail where the atom runs into others or can take them with it. Where that seemed likely, a weaker kick was tried too.", "limits": "This is one site and one direction, and counts only the first flight. What leaves is taken to be neutral, and the electrons stay in their lowest state that was found. Their total spin is free to change, which a real flight may be too quick for, and would then cost more. There are no vibrations, which would spread the threshold, and no spin–orbit coupling, which would lower it for a heavy open-shell atom. It isn't the ion energy at which sputtering begins, since an ion passes on only part of its energy, and that has to be turned outwards.", "check_against_measurements": "Three thresholds in r²SCAN were checked against electron-beam damage. A threshold's largest part is the energy to free an atom, which was checked by 24 elements' cohesive energies, without zero-point or spin–orbit terms. In r²SCAN those are a mean of 0.36 eV (6%) off, and the differences between elements 0.51 eV (25%), of which 94% have the right sign. The three thresholds meet the marks that were set beforehand, and those differences miss theirs, of 20%. Neither check has a surface of this sort, so it's unchecked.", "slab": "Zr₃₆O₇₂, over 133 Å². The slab was cut from the bulk crystal, with 3 trilayers, of which the lowest is held. Its back is bare and relaxed. Its lattice is r²SCAN+rVV10's, from our DFT code. Its free atoms were relaxed in r²SCAN in VASP, to a largest force of 0.04 eV/Å.", "threshold_in_r²SCAN": {"eV": 29.0, "between_eV": [28.03, 29.57], "found": "where the spare energy vanishes, by interpolation", "the_Zr_leaves_just_above_it_as": "ZrO₂", "note": "After a kick of 28.03 eV, ZrO₂ comes clear, but too slowly along the normal to get away. It then still has 2.1 eV of sideways motion, and wasn't followed further, so it might bounce off, and a kick under this threshold remove it in the end."}, "the_kicked_atoms": {"about": "In r²SCAN, before the kick. Bonds are judged by distance, up to 1.25 times the covalent radii's sum, but none is counted between a compound's cations, and only one for an H on a non-metal. Bader's charges scatter by about 0.1 e between like atoms.", "kicked_mass_Da": 91.2, "depth_of_the_Zr_under_the_highest_atom_Å": 0.9, "bonds_to_the_rest_Å": {"Zr–O": [1.98, 2.0, 2.13, 2.26, 2.27, 2.28]}, "Bader_charges_e": {"the_kicked_Zr": 2.62, "mean_of_the_atoms_that_hold_it": {"O": -1.3}}, "the_slab's_gap_on_these_k_points_eV": 4.16}, "frozen_removal_energy": {"about": "The energy to take the kicked atoms far away with every atom frozen, theirs and the slab's, as single points on the r²SCAN structure. The slab and the free atoms are each neutral, and each the lowest that a few starting spins led to. The other methods start from r²SCAN's electronic states, and only rVV10 has long-range dispersion. Nothing relaxes, so it's more than a desorption energy.", "eV": {"r²SCAN": 23.54, "r²SCAN+rVV10": 23.86, "PBEsol": 24.06, "RPBE": 21.76, "HSE06": 23.94}, "the_methods": "agree that it costs energy", "spread_eV": 2.29, "spread_%_of_r²SCAN's": 9.7, "moments_in_r²SCAN_μB": {"free Zr": 4, "the slab that is left": 4.0}, "note": "That is r²SCAN's lowest state of the free atom, but the real one's has 2 unpaired electrons, by ASE's table."}, "trials_in_r²SCAN": [{"kick_eV": 23.83, "outcome": "the Zr turned back", "after_fs": 412, "steps_calculated": 243, "highest_rise_Å": 5.57, "drift_of_the_total_energy_%_of_the_kick": 2.8}, {"kick_eV": 26.57, "outcome": "the Zr turned back", "after_fs": 356, "steps_calculated": 229, "highest_rise_Å": 6.0, "gained_by_changes_of_spin_state_eV": 0.01, "drift_of_the_total_energy_%_of_the_kick": 2.7}, {"kick_eV": 28.03, "outcome": "ZrO₂ comes clear, but would fall back", "after_fs": 405, "steps_calculated": 267, "highest_rise_Å": 6.89, "kinetic_energy_along_the_normal_eV": 0.03, "binding_that_remains_eV": 0.31, "spare_eV": -0.48, "gained_by_changes_of_spin_state_eV": 0.03, "drift_of_the_total_energy_%_of_the_kick": 2.5}, {"kick_eV": 29.57, "outcome": "ZrO₂ leaves", "after_fs": 308, "steps_calculated": 212, "highest_rise_Å": 7.14, "kinetic_energy_along_the_normal_eV": 0.61, "binding_that_remains_eV": 0.11, "spare_eV": 0.31, "gained_by_changes_of_spin_state_eV": 0.02, "drift_of_the_total_energy_%_of_the_kick": 1.7}, {"kick_eV": 34.79, "outcome": "ZrO₃ comes clear, but would fall back", "after_fs": 362, "steps_calculated": 250, "highest_rise_Å": 7.99, "kinetic_energy_along_the_normal_eV": 0.25, "binding_that_remains_eV": 0.64, "spare_eV": -0.5, "gained_by_changes_of_spin_state_eV": 0.06, "drift_of_the_total_energy_%_of_the_kick": 0.9}, {"kick_eV": 36.7, "outcome": "ZrO₂ leaves", "after_fs": 220, "steps_calculated": 179, "highest_rise_Å": 7.47, "kinetic_energy_along_the_normal_eV": 2.39, "binding_that_remains_eV": 0.05, "spare_eV": 2.22, "gained_by_changes_of_spin_state_eV": 0.08, "drift_of_the_total_energy_%_of_the_kick": 0.7}], "the_slowest_flight_that_left": {"about": "In r²SCAN, after the kick of 29.57 eV. The rise, the kinetic energy and the pull are along the normal, for the centre of mass of the kicked atoms with any ligands that hung on them, less any that have broken away. Their moment is that within the PAW spheres, which hold only part of it.", "columns": ["fs", "rise_Å", "kinetic_energy_eV", "the_cell's_potential_energy_eV", "pull_back_eV_per_Å", "moment_μB"], "rows": [[8.07, 0.57, 22.46, 2.34, 5.05, 0.0], [15.4, 1.06, 19.71, 5.53, 6.15, 0.0], [23.42, 1.56, 16.35, 8.15, 7.45, 0.0], [32.49, 2.05, 12.3, 9.57, 8.78, 0.0], [43.24, 2.55, 8.22, 11.31, 5.47, 0.0], [55.43, 3.04, 6.98, 12.8, 6.31, 0.0], [71.36, 3.53, 2.38, 15.62, 9.03, 0.0], [99.26, 4.01, 1.17, 15.02, 2.03, 0.0], [128.61, 4.5, 1.7, 16.66, 0.75, 0.0], [155.36, 5.01, 2.4, 16.72, -3.74, 0.06], [176.95, 5.52, 2.15, 17.1, 1.87, 0.0], [200.99, 6.01, 1.75, 18.65, 1.0, 0.0], [232.06, 6.52, 0.67, 20.01, 3.72, 0.0], [292.97, 7.01, 0.77, 20.38, 2.9, 0.0]], "hardest_pull_eV_per_Å": 10.38, "at_a_rise_of_Å": 3.32, "as_ZrO₂_comes_clear": {"angle_from_the_normal_deg": 66, "kinetic_energy_of_its_sideways_motion_eV": 3.16, "kinetic_energy_of_its_rotation_and_vibration_eV": 1.47, "kinetic_energy_of_the_slab_eV": 3.19, "largest_move_of_an_atom_of_the_slab_Å": 4.75}}, "least_energy_of_a_particle_that_could_give_the_kick": {"about": "By the kinematics of one elastic head-on collision, from the r²SCAN threshold. They hold only for one direct hit from behind the atom, as by an electron that has crossed a thin foil, and aren't thresholds for a plasma's ions.", "an_ion_eV": {"He": 180.0, "Ne": 48.8, "Ar": 34.2, "Kr": 29.0, "Xe": 29.9}, "an_electron_keV": 710.0}, "tests_of_the_method": {"The frozen removal energy in r²SCAN on a shifted 2×2 mesh": {"eV": 23.56, "difference_eV": 0.02, "difference_%": 0.1}}, "structure": {"about": "In Å, with atoms counted from 0.", "cell": [[11.97, 0.0, 0.0], [-4.981, 11.115, 0.0], [0.0, 0.0, 22.8]], "symbols": ["O", "O", "O", "O", "O", "O", "O", "O", "O", "Zr", "Zr", "Zr", "O", "O", "O", "Zr", "Zr", "Zr", "Zr", "Zr", "Zr", "O", "O", "O", "Zr", "Zr", "Zr", "O", "O", "O", "O", "O", "O", "O", "O", "O", "O", "O", "O", "O", "O", "O", "O", "O", "O", "Zr", "Zr", "Zr", "O", "O", "O", "Zr", "Zr", "Zr", "Zr", "Zr", "Zr", "O", "O", "O", "Zr", "Zr", "Zr", "O", "O", "O", "O", "O", "O", "O", "O", "O", "O", "O", "O", "O", "O", "O", "O", "O", "O", "Zr", "Zr", "Zr", "O", "O", "O", "Zr", "Zr", "Zr", "Zr", "Zr", "Zr", "O", "O", "O", "Zr", "Zr", "Zr", "O", "O", "O", "O", "O", "O", "O", "O", "O"], "positions": [[-3.298, 10.642, 2.0], [2.352, 6.937, 2.0], [8.003, 3.232, 2.0], [5.032, 4.147, 2.446], [10.682, 0.442, 2.446], [-0.619, 7.852, 2.446], [4.436, 0.532, 2.537], [5.106, 7.942, 2.537], [-1.214, 4.237, 2.537], [-1.773, 9.757, 2.899], [3.877, 6.052, 2.899], [9.528, 2.347, 2.899], [2.582, 4.364, 2.926], [8.232, 0.659, 2.926], [-3.069, 8.069, 2.926], [3.832, 2.599, 3.155], [4.501, 10.009, 3.155], [-1.819, 6.304, 3.155], [0.657, 3.833, 3.431], [6.307, 0.128, 3.431], [6.976, 7.538, 3.431], [1.8, 2.027, 3.142], [2.47, 9.437, 3.142], [8.12, 5.732, 3.142], [0.589, 0.353, 3.428], [1.258, 7.762, 3.428], [6.909, 4.058, 3.428], [5.876, 2.143, 3.948], [6.546, 9.553, 3.948], [0.226, 5.848, 3.948], [0.108, 9.667, 4.149], [5.758, 5.962, 4.149], [-0.562, 2.257, 4.149], [-2.708, 10.508, 4.498], [2.943, 6.803, 4.498], [8.593, 3.098, 4.498], [3.775, 2.959, 5.147], [4.445, 10.37, 5.147], [-1.875, 6.665, 5.147], [1.046, 3.921, 5.519], [6.696, 0.216, 5.519], [7.365, 7.626, 5.519], [0.245, 0.305, 5.739], [0.914, 7.715, 5.738], [6.565, 4.01, 5.739], [5.542, 2.072, 6.056], [6.211, 9.482, 6.056], [-0.109, 5.777, 6.056], [4.25, 0.471, 6.196], [4.919, 7.881, 6.196], [-1.4, 4.176, 6.195], [0.392, 9.703, 6.3], [6.042, 5.998, 6.3], [-0.278, 2.293, 6.3], [-2.683, 11.019, 6.526], [2.968, 7.314, 6.526], [8.618, 3.609, 6.526], [-1.561, 9.134, 6.622], [4.09, 5.429, 6.622], [9.74, 1.724, 6.622], [2.799, 3.829, 6.773], [8.449, 0.124, 6.773], [-2.851, 7.534, 6.773], [1.774, 1.891, 7.09], [2.443, 9.301, 7.09], [8.094, 5.596, 7.09], [1.645, 5.686, 7.312], [7.296, 1.981, 7.312], [-4.005, 9.391, 7.312], [4.569, 2.941, 7.686], [5.238, 10.35, 7.686], [-1.082, 6.645, 7.686], [0.411, 10.213, 8.331], [6.062, 6.508, 8.331], [-0.258, 2.804, 8.331], [-2.399, 11.054, 8.678], [3.251, 7.348, 8.678], [8.902, 3.643, 8.678], [2.466, 3.757, 8.879], [8.116, 0.052, 8.879], [-3.184, 7.462, 8.879], [1.431, 1.842, 9.405], [2.101, 9.252, 9.405], [7.751, 5.547, 9.405], [0.22, 0.168, 9.693], [0.89, 7.577, 9.692], [6.54, 3.873, 9.693], [2.035, 5.772, 9.399], [7.685, 2.067, 9.399], [-3.615, 9.477, 9.399], [4.51, 3.298, 9.677], [5.18, 10.708, 9.677], [-1.14, 7.003, 9.677], [5.76, 1.538, 9.92], [6.43, 8.948, 9.92], [0.11, 5.243, 9.921], [-0.519, 10.962, 9.937], [5.131, 7.257, 9.936], [-1.189, 3.552, 9.937], [-1.751, 9.074, 10.303], [3.9, 5.368, 10.303], [9.55, 1.664, 10.303], [3.308, 1.752, 10.39], [3.977, 9.162, 10.39], [-2.342, 5.457, 10.39], [0.337, 2.665, 10.835], [1.007, 10.075, 10.835], [6.656, 6.37, 10.835]], "held_atoms": [0, 1, 2, 3, 4, 5, 6, 7, 8, 9, 10, 11, 12, 13, 14, 15, 16, 17, 18, 19, 20, 21, 22, 23, 24, 25, 26, 27, 28, 29, 30, 31, 32, 33, 34, 35], "kicked_atoms": [96], "direction_of_the_kick": [-0.422, -0.021, 0.906], "moves_of_over_0.2_Å_by_the_end_of_the_trial_at_29.57_eV": {"O 38": [-0.07, -0.26, 0.05], "O 39": [-0.02, -0.23, -0.01], "O 48": [-0.03, -0.11, 0.29], "O 50": [0.0, -0.02, 0.33], "Zr 54": [-0.11, -0.18, -0.09], "O 57": [-0.05, -0.12, -0.31], "O 58": [0.06, -0.14, 0.36], "O 63": [-0.09, -0.22, 0.2], "O 69": [-0.1, -0.19, -0.04], "O 70": [0.07, -0.02, 0.25], "O 71": [0.21, 0.2, -0.18], "O 72": [-0.16, -0.72, 0.06], "O 73": [0.15, 0.39, 0.15], "O 74": [-0.24, -0.5, 0.14], "O 75": [-0.62, 0.62, 2.24], "O 78": [0.07, -0.22, 0.22], "O 79": [-0.22, -0.03, 0.19], "O 80": [0.24, -0.2, -0.01], "Zr 81": [-0.12, -0.01, 0.26], "O 84": [-0.73, 0.42, 1.11], "O 85": [0.02, -0.25, 0.46], "O 86": [-0.24, 0.36, -0.6], "Zr 89": [-0.84, 0.94, 2.54], "Zr 90": [0.12, 0.1, -0.15], "Zr 91": [-0.15, 0.02, 0.3], "Zr 92": [0.08, -0.26, -0.22], "O 93": [0.01, 0.38, 0.38], "O 94": [-0.01, 0.17, 0.61], "O 95": [-0.09, -0.23, -0.65], "Zr 96": [-6.6, -0.57, 7.14], "Zr 97": [0.22, 0.08, 0.26], "O 99": [-2.88, 1.46, 3.49], "O 101": [-0.29, 0.13, 0.11], "O 102": [-5.3, -2.91, 8.54], "O 103": [-0.13, -0.08, 0.21], "O 105": [0.12, 0.44, 0.08], "O 106": [-7.83, 2.02, 5.06], "O 107": [0.11, -0.02, 0.19]}}, "run_times": ["r²SCAN relaxation in VASP (108 atoms): 851 s on 32 vCPUs (AMD EPYC).", "single point in VASP (r²SCAN), 8 runs (104 to 108 atoms): 252 to 1,948 s each on 32 vCPUs (AMD EPYC, Intel Xeon).", "single points of a free atom or molecule in VASP, in several spin states (r²SCAN), 5 runs (1 to 4 atoms): 92 to 1,186 s each on 16 vCPUs (Intel Xeon).", "a leg of a r²SCAN trajectory in VASP, 50 runs (108 atoms): 969 to 8,938 s each on 32 vCPUs (AMD EPYC, Intel Xeon).", "single points in VASP (r²SCAN, r²SCAN+rVV10, PBEsol, RPBE), 2 runs (107 to 108 atoms): 329 to 1,078 s each on 32 vCPUs (AMD EPYC).", "single points of a free atom or molecule in VASP, in several spin states (r²SCAN, r²SCAN+rVV10, PBEsol, RPBE) (1 atoms): 1,006 s on 16 vCPUs (AMD EPYC).", "r²SCAN single point in VASP, with Bader's charges by critic2 (108 atoms): 126 s on 32 vCPUs (AMD EPYC).", "single points in VASP (r²SCAN, HSE06), 2 runs (107 to 108 atoms): 943 to 2,597 s each on 32 vCPUs (AMD EPYC, Intel Xeon).", "single points of a free atom or molecule in VASP, in several spin states (r²SCAN, HSE06) (1 atoms): 779 s on 16 vCPUs (Intel Xeon)."]}